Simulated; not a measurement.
{"formula": "Ca2Ni3P4", "space_group": "P-4m2", "property": "electric field gradients and quadrupole couplings", "method": {"name": "r²SCAN", "program": "our DFT code", "known_error": "In our tests on 74 crystals, 83 quadrupole couplings of various elements lay typically 10% from the measured ones, and within 25% four times in five, though small ones can be far off."}, "notes": ["The gradients are for atoms at rest. Vzz is the tensor's principal value of largest size. A coupling is the size of eQVzz/h, for the isotope's tabulated quadrupole moment Q (Stone, IAEA, INDC(NDS)-0833, 2021). A site's number counts its element's sites in the structure's order."], "caution": "Some of these results are doubtful; see the notes after them.", "structure": {"cell": {"a": 3.88, "c": 9.15}, "sites": [["Ca", "2g", 0, 0.5, 0.2634], ["Ni", "1a", 0, 0, 0], ["Ni", "1b", 0.5, 0.5, 0], ["Ni", "1c", 0.5, 0.5, 0.5], ["P", "2g", 0, 0.5, 0.623], ["P", "2g", 0, 0.5, 0.8706]], "relaxed_in": "r²SCAN", "starting_structure": "a calculated one, made by putting other elements into a structure from the Materials Project or the Crystallography Open Database and relaxing it with the learned potential PET-OMat"}, "values": {"sites": {"Ca": {"Vzz_1e21_V_per_m2": 0.49, "asymmetry": 0.32, "Vzz_axis": "at right angles to c", "isotope": "43Ca", "quadrupole_coupling_size_MHz": 0.48, "highest_NQR_line_MHz": 0.102}, "Ni1": {"Vzz_1e21_V_per_m2": 0.7, "asymmetry": 0.0, "isotope": "61Ni", "quadrupole_coupling_size_MHz": 2.73, "highest_NQR_line_MHz": 1.37}, "Ni2": {"Vzz_1e21_V_per_m2": 0.27, "asymmetry": 0.0, "isotope": "61Ni", "quadrupole_coupling_size_MHz": 1.05, "highest_NQR_line_MHz": 0.523}, "Ni3": {"Vzz_1e21_V_per_m2": 1.16, "asymmetry": 0.0, "isotope": "61Ni", "quadrupole_coupling_size_MHz": 4.53, "highest_NQR_line_MHz": 2.26}, "P1": {"Vzz_1e21_V_per_m2": 7.08, "asymmetry": 0.12}, "P2": {"Vzz_1e21_V_per_m2": 4.61, "asymmetry": 0.21}}}, "ground_state": {"method": "r²SCAN", "program": "our DFT code", "energy_above_hull_meV_per_atom": 22, "magnetic_order": "none"}, "notes_on_the_results": {"notes": ["The gradient at Ni1, Ni2 and Ni3 is less sure than the known error says. In our repeats of gradients over 0.3 × 10²¹ V/m² that passed our other checks, our DFT code's and VASP's sizes differed by over a quarter at 17 of 48 sites of Ni and 12 of 44 of Ir, against 4% of all others.", "At Ni1, Ni2, Ni3, P1 and P2, a coarser mesh of k-points may change the gradient by up to a quarter, or by 0.04 × 10²¹ V/m² where it is small."]}, "run_times": {"this_property": ["Our DFT code, r²SCAN single point with electric field gradients (9 atoms, 2,700 k-points): 28 s on 16 vCPUs (AMD EPYC).", "Our DFT code, r²SCAN single point with electric field gradients (9 atoms, 1,280 k-points): 49 s on 4 vCPUs (AMD EPYC).", "Together these used 11 vCPU-minutes."]}}